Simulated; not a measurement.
{"formula": "BaSr2As2", "space_group": "P-3m1", "property": "point defect", "of": {"defect": "Ba on Sr's site"}, "method": {"name": "HSE06 supercell at one k-point, with the atoms held where r²SCAN+rVV10 left them after a search in PBEsol, and corrected for its size", "program": "VASP 6.6.1, with our DFT code for the band gap and the permittivities, and pydefect 0.10.1 for the correction", "known_error": "This sort of defect wasn't checked systematically, but donors' levels deeper than 0.1 eV were 0.3 eV from measured ones on average, and anion vacancies' 0.5 eV; it binds localised holes less deeply than our study in r²SCAN, by up to 2 eV in the widest gaps."}, "notes": ["Charges from +2 to −2 were calculated, in a supercell of 50 atoms whose images lie 11.9 Å apart. There, at one mean-value k-point, away from Γ, VASP relaxed 17 defect structures with PBEsol, and then, with r²SCAN+rVV10, the best at each charge that the defect held. A relaxation stops, often at its first step in the second functional, once it is predicted to gain under 4 meV more in the first or 8 meV in the second, and that gain is counted. One that runs out of steps may have up to 50 meV left. The size correction (after Kumagai and Oba) uses a static permittivity of 13.6 to 15.8 by axis.", "An electron that might trap itself beside it wasn't sought. Only the nearest neighbours are listed, so longer bonds may be left out.", "The remaining notes are on the crystal's structure and ground state.", "The gap in r²SCAN+rVV10 is typically 20 to 30% too narrow, by our tests."], "structure": {"cell": {"a": 5.116, "c": 7.905}, "sites": [["Ba", "1a", 0, 0, 0], ["Sr", "2d", "1/3", "2/3", 0.3496], ["As", "2d", "1/3", "2/3", 0.7591]], "relaxed_in": "r²SCAN+rVV10", "starting_structure": "a calculated one from the Alexandria database"}, "values": {"host_band_gap_eV": 2.02, "stable_charges": [0], "transition_levels": []}, "ground_state": {"method": "r²SCAN+rVV10", "program": "our DFT code", "energy_above_hull_meV_per_atom": 2, "magnetic_order": "none"}, "notes_on_the_results": {"notes": ["VASP then ran HSE06 on three of the defect's structures and on the perfect cell, with the atoms held. Those are the states that were stable in r²SCAN or might become so, and the hybrid hasn't tested any other charge. The valence-band top is the perfect cell's highest level, moved by r²SCAN's step from its k-point to the true top, and the gap of 2.0 eV is HSE06's by our DFT code.", "The defect is neutral at every Fermi level, with no level found in the gap. No positive state was found to be stable in the gap (though the crossing (+1/0) lies only 0.04 eV inside the valence band). No negative state was found to be stable in the gap (though the crossing (0/−1) lies only 0.10 eV inside the conduction band).", "Counting from the valence-band top, the study from r²SCAN+rVV10's energies, in the same gap, has (+1/0) at 0.11 eV. That study's energy at a charge of +1 isn't plain r²SCAN's, whose self-interaction tends to spread a carrier. The trapped hole's energy is taken from its orbital, as calculated in the same structure without that carrier.", "At a charge of 0, it has 4 As at 3.16 to 3.34 Å and 3 Sr at 3.83 Å, where Sr had 4 As at 3.08 to 3.24 Å and 3 Sr at 3.79 Å."]}, "run_times": {"this_property": ["Our DFT code, r²SCAN single point, 2 runs (5 atoms): 7 s (75 k-points) and 9 s (288 k-points) on 4 vCPUs (AMD EPYC).", "Our DFT code, r²SCAN single point with band energies, 4 runs (5 atoms, 75 k-points): from 8 s (bands at 21 k-points) to 12 s (bands at 61 k-points) on 4 vCPUs (AMD EPYC), summing to 38 s.", "Our DFT code, HSE06 single point with band energies (5 atoms, 75 k-points, bands at 3 k-points): 32 s on 16 vCPUs (AMD EPYC).", "Our DFT code, r²SCAN single point with band energies (5 atoms, 144 k-points, bands at 4 k-points): 6 s on 4 vCPUs (AMD EPYC).", "Our DFT code, r²SCAN DFPT Γ-point phonons, permittivity and Born charges with their ground state (5 atoms, 108 k-points, further k-points of its own for the field's response): 24 s on 16 vCPUs (AMD EPYC).", "pydefect, finite-size charge corrections, 21 runs: 2 to 3 s each on 4 vCPUs, summing to 54 s.", "Its runs, timed or not, include those on the perfect crystal, and the semilocal search for the defect's structures."]}}